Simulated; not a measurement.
{"formula": "BaLa2Sc2O7", "space_group": "P4_2/mnm", "property": "point defect", "of": {"defect": "Mg on La's site"}, "method": {"name": "r²SCAN supercell at one k-point, searched from several starting structures in PBEsol, corrected for its size, and set against HSE06's band edges", "program": "VASP 6.6.1, with our DFT code for the band edges and the permittivity, and pydefect 0.10.1 for the correction", "known_error": "Twenty-four acceptors' levels were 0.26 eV from measured ones on average, and mostly too deep; formation energies were 0.5 eV off for Schottky and Frenkel pairs, nearly all in halides, and a like calculation of neutral oxygen vacancies was 0.8 eV off."}, "notes": ["Charges from +1 to −1 were calculated, in a supercell of 192 atoms whose images lie 11.6 Å apart. There, at one mean-value k-point, away from Γ, VASP relaxed eleven defect structures with PBEsol, and then, with r²SCAN, the best at each charge that the defect held. A relaxation stops, often at its first step in the second functional, once it is predicted to gain under 4 meV more in the first or 8 meV in the second, and that gain is counted. One that runs out of steps may have up to 50 meV left. The size correction (after Kumagai and Oba) uses a static permittivity of 25.", "Only the nearest neighbours are listed, so longer bonds may be left out.", "The remaining notes are on the crystal's structure and ground state.", "The gap in r²SCAN is typically 20 to 30% too narrow, by our tests."], "caution": "Some of these results are doubtful; see the notes after them.", "structure": {"cell": {"a": 5.824, "c": 20.663}, "sites": [["Ba", "4f", 0.2418, 0.2418, 0], ["La", "8j", 0.23, 0.23, 0.1836], ["Sc", "8j", 0.2443, 0.2443, 0.4007], ["O", "4e", 0, 0, 0.0942], ["O", "4e", 0, 0, 0.376], ["O", "4g", 0.2813, 0.7187, 0], ["O", "8h", 0, 0.5, 0.11], ["O", "8j", 0.305, 0.305, 0.2921]], "relaxed_in": "r²SCAN", "starting_structure": "a calculated one from the Materials Project"}, "values": {"stable_charges": null, "transition_levels": null, "formation_energy_with_fermi_level_at_valence_band_top_eV": null, "formation_energy_with_fermi_level_in_mid_gap_eV": null}, "ground_state": {"method": "r²SCAN", "program": "our DFT code", "energy_above_hull_meV_per_atom": 0, "magnetic_order": "none"}, "notes_on_the_results": {"notes": ["The band edges are HSE06's, by our DFT code, 5.3 eV apart. Aligned by the mean electrostatic potential, HSE06's valence-band top lies 0.69 eV below r²SCAN's, and its conduction-band bottom 0.38 eV above r²SCAN's, whose gap is 4.26 eV with the supercell's settings. Unless it is said below, a deep level stays put while those edges move, so its depth changes by that edge's shift.", "The defect's levels aren't settled, since at a charge of −1 a run didn't finish or didn't settle.", "The study goes on without counting those runs of the defect, so none of the numbers below is settled. As the Fermi level rises through the gap, the defect's charge goes from 0 to −1. (0/−1) lies 1.06 eV above the valence-band top and 4.27 eV below the conduction-band bottom: its hole traps itself on a single O (one with 2 La, 1 Mg and 1 Sc neighbours). That comes from the closed shell's own orbital, counted from the band edge, which avoids the self-interaction that spreads such a carrier. This level moves with that edge, so HSE06's shift is no part of its depth.", "At a charge of −1, it has 4 O at 2.00 to 2.12 Å, where La had 7 O at 2.33 to 2.65 Å (of which 3 O are now 3.08 to 3.59 Å away), and lies 0.6 Å off the site. At a charge of 0 the defect has the trapped hole. 86% of its orbital is on one O. The O's bond to Mg, of 2.00 Å, lengthens by 0.05 Å, its 2 bonds to La, of 2.50 Å, lengthen by 0.30 Å, and its bond to Sc, of 2.69 Å, lengthens by 0.33 Å. The O moves 0.26 Å relative to those neighbours.", "Formation energy, not settled: 0.79 eV with the Fermi level in mid-gap (2.40 eV at the valence-band top and −1.87 eV at the conduction-band bottom), under the conditions of growth that favour the defect most, with chemical potentials, counted from the elements at 0 K, of −4.85 eV for Mg and −7.85 eV for La, in equilibrium with O₂ gas at 1000 K and 1 bar, solid LaScO₃ from the Materials Project, solid Ba₂LaSc₃O₈ from our own calculations and solid MgO from the Materials Project. Where the energy is below zero, the defect would form until it had moved the Fermi level.", "At a charge of 0 the defect can capture an electron from the conduction-band bottom, which frees 4.27 eV. Its luminescence isn't settled, since its levels aren't, so these numbers are only for information. The atoms then move, by 4.4 amu^½ Å in mass-weighted distance, and give 1.34 eV to phonons, so the emission peaks at 2.94 eV. Of that relaxation, 0.23 eV is the correction for the cell's size, mostly for the ions' polarisation beyond it. The motion and its forces are only those within the cell. By the forces that set off that motion, the phonons' mean energy is 42 meV, and so the Huang–Rhys factor is 31. That makes the band 0.56 eV wide at half its height in the cold, and 0.68 eV at 300 K. The two states' parabolas cross 1.6 eV up, which is the classical barrier to capture without light. Any error in HSE06's gap passes into these energies.", "At a charge of −1 at least one starting structure didn't settle, or rearranged the whole cell, and is left out. Much of the conduction-band bottom lies on La, whose 4f levels r²SCAN misplaces, so the defect's levels are less sure than usual."]}, "run_times": {"this_property": ["Our DFT code, r²SCAN single point (48 atoms, 16 k-points): 43 s on 4 vCPUs (Intel Xeon).", "Our DFT code, HSE06 single point with band energies (48 atoms, 16 k-points, bands at 2 k-points): 7.2 min on 32 vCPUs (Intel Xeon).", "Our DFT code, r²SCAN single point with band energies (48 atoms, 36 k-points, bands at 4 k-points): 24 s on 16 vCPUs (Intel Xeon).", "Our DFT code, r²SCAN DFPT Γ-point phonons, permittivity and Born charges with their ground state (48 atoms, 16 k-points, 16-point k-mesh for the field's response in a reduced basis): 25 min on 16 vCPUs (AMD EPYC).", "pydefect, finite-size charge corrections, 23 runs: 3 to 5 s each on 4 vCPUs, summing to 97 s.", "Its runs, timed or not, include those on the perfect crystal, and any on an element, but not those behind its hull of competing phases."]}}